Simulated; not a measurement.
{"material": "amorphous SiO₂/largely crystalline HfO₂ with an oxide layer of Ac, at 3.6×10¹⁴ cations/cm²", "family": "thinner and thicker dipole layers between amorphous silica and largely crystalline hafnia", "design": {"dopant": "Ac", "codopant": null, "share": 50, "cations": 4}, "added_cations_1e14_per_cm2": {"Ac": 3.63}, "method": "Learned potentials made this structure. NEP89 quenched the two films, and PET-MAD relaxed them, and then, with every mass set to 25 u, melted the middle of the stack at 5000 K, held it at 3200 K for 4.5 ps, cooled it to 1400 K in 9 ps and then to 100 K, and relaxed it. r²SCAN at 500 eV (PAW, Γ point, dipole correction) then relaxed it for up to 12 steps, towards 0.12 eV/Å. Atoms tagged 0 stayed where the potentials put them, and those tagged 2 moved as one body. The undoped stacks' and crystalline oxides' values were calculated beforehand in the DFT code, with the same PAW files. A threshold shift is the vacuum step of a blank, which is the same stack with a layer of HfO₂, less this stack's. The blank's layer has as many cations as this one. What HSE06 adds to the blank is taken from a blank with eight. No cell was tested for whether bonds still join the silica to the hafnia.", "check_against_measurements": "At this dose the method failed its check. With La, Al and Y, mean shifts from the blank were 0.165 V off, where predicting no shift gives 0.166, though the three came out in the measured order. From the stack with no layer, which wasn't the check's zero, they were 0.05 V off. The measured values were interpolated or scaled from other doses, and the other elements and quantities are unchecked at this one. No measured shift was compared for Ac.", "limits": "There is no silicon channel, gate metal or fixed charge, and the layer was put at the interface by hand. The potentials have no explicit long-range electrostatics. PET-MAD's energies favour large dipoles more than r²SCAN's do, so it probably exaggerates differences between layers. The slab's free faces can set its gap. The melt's height is fixed by an assumed volume for each oxide, which the added thickness mostly repeats.", "note": "This is one small glass. Its step scatters from glass to glass by 0.6 to 1.2 V, depending on the layer, so only the mean of many is a prediction. A state's shares are as the DFT code divides it among the atoms, and another division would give other shares.", "zero_of_the_shifts": "The blank only adds HfO₂ to HfO₂, which should shift nothing, yet its vacuum step lies 0.21 ± 0.05 V from that of the stack with no layer, for an unknown cause. So the zero of these shifts is unsure by about that much, and those from the blank were mostly more negative than the measured ones.", "threshold_shift_of_all_cells_V": {"mean": -0.321, "standard_error": 0.074, "cells": 128, "mean_from_the_stack_with_no_layer": -0.108}, "r2SCAN": {"vacuum_step_hafnia_less_silica_eV": -0.621, "slab_gap_eV": 4.497, "highest_filled_state_shares": {"O": 0.95, "Si": 0.02, "Hf": 0.03, "Ac": 0.01}, "lowest_empty_state_shares": {"O": 0.55, "Si": 0.11, "Hf": 0.32, "Ac": 0.02}, "threshold_shift_V": -0.755, "largest_force_left_eV_per_angstrom": 0.332, "dopants": {"Ac": {"effective_coordination_number": 5.97, "oxygen_bond_angstrom": 2.561, "share_of_its_oxygens_on_Si": 0.37, "share_of_its_oxygens_on_Hf": 0.68}}, "Si_O_Si_bridges": 44, "oxygens_on_one_Si": 8, "O_O_bonds": 0}, "structure_from_the_learned_potentials": {"cell_angstrom": [10.5, 10.5, 28.0], "elements": "O O O O Si O O Si O O O Si O O Si O O Si O O O O O O O O O O Si O Si O Si O O Si O Si O O O O Si O Si O O Si O O Si Si Si O O Si O O O O O Si Si O Si Si O Si Si Si O O O O O O O O O O Hf Hf Hf Hf Hf O Hf O O Hf Hf O O O O O O O O Hf O O O Hf Hf O Hf O O Hf Hf O Hf O O Hf O O O O O O Hf O O Hf Hf Hf O O Hf Hf Hf O Hf O O O O O O O O O O Ac O O Ac O Ac O O Ac", "tags": "0100001010110000100011001011011001110111011010101010100011111110001101102121212122212111221212222211221212211112222121111221121121112222111112211111111111", "positions_angstrom": [[1.927, 1.31, 7.594], [9.164, 0.35, 12.111], [3.949, 4.829, 5.822], [0.362, 1.265, 5.473], [1.901, 1.433, 5.961], [4.692, 8.739, 5.338], [7.728, 3.806, 14.06], [2.369, 4.428, 5.952], [1.138, 1.292, 12.214], [0.579, 6.617, 7.396], [0.874, 6.458, 11.569], [6.463, 4.479, 13.372], [9.398, 4.539, 7.173], [5.057, 4.369, 8.023], [8.849, 8.543, 6.018], [2.846, 0.21, 5.446], [0.663, 9.16, 12.036], [0.757, 1.27, 8.71], [10.086, 7.746, 5.297], [2.122, 8.178, 5.817], [7.842, 8.182, 14.136], [10.059, 6.684, 14.778], [7.41, 8.107, 5.385], [7.438, 3.297, 8.399], [5.349, 2.595, 9.858], [5.612, 6.641, 6.632], [4.631, 7.693, 9.053], [2.439, 8.14, 10.462], [5.364, 5.053, 6.592], [1.728, 3.948, 11.686], [5.182, 2.232, 11.41], [6.166, 9.104, 7.456], [8.04, 3.655, 6.922], [3.563, 1.972, 11.566], [0.301, 4.984, 9.528], [8.574, 8.291, 9.272], [9.86, 1.13, 7.905], [0.112, 0.134, 11.522], [6.273, 1.004, 11.648], [1.402, 2.378, 9.769], [2.357, 2.89, 5.399], [7.823, 9.671, 9.837], [6.501, 6.321, 10.931], [6.804, 4.389, 6.111], [2.001, 2.375, 11.292], [1.598, 4.3, 7.408], [6.366, 9.055, 12.086], [5.981, 8.136, 6.149], [4.911, 6.832, 11.303], [1.528, 5.65, 5.198], [6.532, 10.032, 10.84], [9.491, 1.085, 6.318], [6.079, 3.791, 9.102], [8.904, 10.156, 5.866], [3.611, 9.394, 7.644], [0.962, 7.053, 5.879], [5.636, 3.362, 12.463], [10.068, 8.047, 9.925], [7.546, 7.179, 9.996], [0.455, 0.144, 9.905], [6.39, 4.941, 10.147], [8.992, 7.848, 15.155], [3.677, 7.091, 10.196], [8.875, 8.168, 7.592], [4.966, 9.235, 8.535], [0.256, 5.11, 7.911], [2.886, 5.668, 10.026], [1.442, 5.212, 10.682], [3.306, 9.262, 6.045], [0.854, 7.971, 10.947], [5.271, 10.168, 9.781], [8.444, 2.309, 6.098], [2.647, 6.64, 22.74], [5.867, 9.479, 15.39], [2.643, 1.391, 22.743], [8.506, 7.804, 16.726], [6.145, 9.08, 22.799], [7.45, 2.638, 16.846], [4.392, 1.43, 20.789], [7.904, 10.432, 17.23], [9.646, 5.269, 21.269], [4.395, 2.684, 22.373], [0.896, 7.932, 22.371], [0.858, 0.823, 14.992], [7.894, 7.933, 22.37], [4.774, 5.683, 17.039], [0.809, 6.584, 18.642], [9.656, 0.266, 19.142], [7.894, 1.433, 20.788], [0.895, 2.682, 22.372], [0.845, 1.755, 18.759], [2.646, 9.081, 22.802], [2.176, 9.619, 15.288], [0.897, 4.154, 20.983], [0.891, 1.432, 20.787], [2.646, 3.832, 22.8], [9.644, 6.637, 22.741], [7.892, 6.683, 20.786], [4.332, 0.467, 17.156], [1.308, 7.53, 15.459], [6.143, 6.64, 22.741], [9.645, 3.828, 22.794], [6.378, 7.956, 18.467], [2.648, 0.019, 21.274], [9.69, 9.439, 17.563], [6.145, 1.391, 22.743], [6.145, 5.269, 21.27], [9.687, 2.69, 18.232], [4.031, 8.407, 17.597], [8.021, 6.675, 18.554], [4.328, 1.867, 18.639], [7.895, 9.406, 20.983], [6.145, 0.02, 21.273], [9.646, 9.077, 22.794], [6.146, 3.831, 22.798], [7.865, 1.596, 18.563], [4.393, 6.681, 20.784], [1.185, 8.324, 17.454], [1.186, 5.856, 16.72], [2.495, 2.796, 18.585], [10.051, 9.158, 15.362], [4.395, 4.154, 20.984], [4.395, 7.931, 22.371], [9.523, 1.414, 14.906], [6.158, 2.835, 19.041], [7.896, 2.684, 22.372], [5.941, 9.606, 17.37], [6.198, 4.15, 17.509], [4.395, 9.404, 20.984], [2.687, 5.946, 19.107], [2.684, 9.83, 17.286], [4.568, 6.765, 18.654], [9.647, 0.019, 21.271], [0.899, 9.405, 20.984], [2.646, 5.269, 21.271], [7.895, 4.156, 20.982], [6.218, 5.503, 19.162], [4.59, 3.067, 16.966], [6.102, 0.316, 19.072], [9.714, 5.456, 19.103], [2.894, 6.816, 14.634], [9.646, 1.387, 22.744], [0.894, 6.68, 20.786], [0.785, 0.497, 17.055], [5.362, 5.137, 14.362], [7.658, 0.262, 13.962], [9.649, 7.981, 18.919], [2.534, 0.217, 19.116], [5.335, 7.626, 13.954], [6.926, 5.846, 12.443], [9.349, 3.816, 15.846], [7.836, 5.304, 17.074], [1.528, 2.592, 15.242], [3.156, 4.463, 15.67]]}, "structure_after_r2SCAN": {"cell_angstrom": [10.5, 10.5, 28.0], "elements": "O O O O Si O O Si O O O Si O O Si O O Si O O O O O O O O O O Si O Si O Si O O Si O Si O O O O Si O Si O O Si O O Si Si Si O O Si O O O O O Si Si O Si Si O Si Si Si O O O O O O O O O O Hf Hf Hf Hf Hf O Hf O O Hf Hf O O O O O O O O Hf O O O Hf Hf O Hf O O Hf Hf O Hf O O Hf O O O O O O Hf O O Hf Hf Hf O O Hf Hf Hf O Hf O O O O O O O O O O Ac O O Ac O Ac O O Ac", "tags": "0100001010110000100011001011011001110111011010101010100011111110001101102121212122212111221212222211221212211112222121111221121121112222111112211111111111", "positions_angstrom": [[1.927, 1.31, 7.594], [9.279, 0.69, 11.902], [3.949, 4.829, 5.822], [0.362, 1.265, 5.473], [1.901, 1.433, 5.961], [4.692, 8.739, 5.338], [8.268, 3.831, 13.38], [2.369, 4.428, 5.952], [1.321, 1.31, 12.154], [0.579, 6.617, 7.396], [0.847, 6.498, 11.542], [6.873, 4.57, 13.143], [9.398, 4.539, 7.173], [5.057, 4.369, 8.023], [8.849, 8.543, 6.018], [2.846, 0.21, 5.446], [0.654, 9.226, 12.002], [0.757, 1.27, 8.71], [10.086, 7.746, 5.297], [2.122, 8.178, 5.817], [8.318, 8.834, 13.663], [10.58, 7.387, 14.255], [7.41, 8.107, 5.385], [7.438, 3.297, 8.399], [5.441, 2.633, 9.882], [5.612, 6.641, 6.632], [4.638, 7.724, 9.09], [2.434, 8.17, 10.466], [5.364, 5.053, 6.592], [1.716, 4.002, 11.627], [5.285, 2.285, 11.43], [6.166, 9.104, 7.456], [8.04, 3.655, 6.922], [3.651, 2.133, 11.57], [0.257, 4.989, 9.516], [8.587, 8.35, 9.244], [9.86, 1.13, 7.905], [0.192, 0.207, 11.454], [6.273, 0.963, 11.657], [1.417, 2.398, 9.742], [2.357, 2.89, 5.399], [7.884, 9.755, 9.785], [6.485, 6.47, 10.83], [6.804, 4.389, 6.111], [2.09, 2.467, 11.225], [1.598, 4.3, 7.408], [6.3, 8.822, 11.726], [5.981, 8.136, 6.149], [4.866, 6.718, 11.276], [1.528, 5.65, 5.198], [6.549, 10.042, 10.757], [9.491, 1.085, 6.318], [6.109, 3.85, 9.11], [8.904, 10.156, 5.866], [3.611, 9.394, 7.644], [0.962, 7.053, 5.879], [5.823, 3.429, 12.454], [10.078, 8.094, 9.895], [7.534, 7.23, 9.819], [0.581, 0.119, 9.859], [6.432, 5.035, 10.093], [9.529, 8.574, 14.618], [3.663, 7.101, 10.218], [8.875, 8.168, 7.592], [4.966, 9.235, 8.535], [0.256, 5.11, 7.911], [2.824, 5.716, 9.946], [1.409, 5.265, 10.643], [3.306, 9.262, 6.045], [0.844, 8.016, 10.929], [5.308, 10.27, 9.68], [8.444, 2.309, 6.098], [3.23, 7.406, 22.176], [6.364, 10.047, 15.017], [3.226, 2.157, 22.179], [9.078, 8.521, 16.213], [6.728, 9.846, 22.234], [7.99, 3.301, 16.18], [4.975, 2.196, 20.224], [8.436, 11.142, 16.688], [10.229, 6.035, 20.704], [4.978, 3.449, 21.809], [1.479, 8.698, 21.806], [1.362, 1.37, 14.441], [8.477, 8.699, 21.806], [5.318, 6.488, 16.42], [1.368, 7.293, 18.098], [10.211, 1.006, 18.592], [8.477, 2.199, 20.224], [1.478, 3.448, 21.807], [1.404, 2.451, 18.174], [3.229, 9.847, 22.238], [2.734, 10.208, 14.778], [1.48, 4.92, 20.418], [1.474, 2.198, 20.222], [3.228, 4.598, 22.236], [10.227, 7.403, 22.176], [8.475, 7.448, 20.222], [4.898, 1.172, 16.615], [1.841, 8.175, 14.94], [6.726, 7.405, 22.176], [10.228, 4.594, 22.23], [6.957, 8.629, 17.968], [3.23, 0.785, 20.71], [10.25, 10.144, 17.041], [6.728, 2.156, 22.179], [6.728, 6.035, 20.705], [10.257, 3.398, 17.585], [4.583, 9.142, 17.215], [8.6, 7.346, 17.964], [4.903, 2.574, 18.093], [8.478, 10.172, 20.418], [6.728, 0.785, 20.709], [10.229, 9.843, 22.23], [6.729, 4.597, 22.233], [8.423, 2.361, 17.958], [4.976, 7.446, 20.219], [1.771, 8.988, 16.936], [1.61, 6.5, 16.219], [3.009, 3.53, 17.9], [10.591, 9.872, 14.849], [4.978, 4.92, 20.419], [4.978, 8.697, 21.806], [10.087, 2.07, 14.564], [6.77, 3.571, 18.387], [8.478, 3.449, 21.807], [6.477, 10.283, 16.95], [6.738, 4.874, 16.759], [4.978, 10.17, 20.42], [3.263, 6.621, 18.541], [3.25, 10.528, 16.743], [5.15, 7.448, 18.113], [10.23, 0.785, 20.707], [1.482, 10.171, 20.42], [3.228, 6.034, 20.706], [8.478, 4.921, 20.417], [6.791, 6.181, 18.55], [5.114, 3.736, 16.483], [6.66, 1.072, 18.556], [10.261, 6.17, 18.558], [3.394, 7.319, 14.206], [10.228, 2.153, 22.179], [1.477, 7.446, 20.222], [1.372, 1.117, 16.562], [6.165, 5.155, 14.473], [7.996, 1.175, 13.892], [10.21, 8.695, 18.392], [3.13, 0.988, 18.57], [5.956, 7.896, 13.966], [7.091, 6.006, 12.281], [9.948, 4.466, 15.222], [8.405, 6.025, 16.417], [2.084, 3.133, 14.646], [3.502, 5.004, 15.403]]}, "run_times": ["melt and quench of 2 cells with the learned potential PET-MAD, 64 runs (154 atoms): 1,925 to 4,629 s each on 4 vCPUs (AMD EPYC, Intel Xeon).", "r²SCAN relaxation, 128 runs (154 atoms): 229 to 1,231 s each on 16 vCPUs (AMD EPYC, Intel Xeon).", "HSE06 single point, 4 runs (154 atoms): 626 to 1,275 s each on 16 vCPUs (AMD EPYC)."]}